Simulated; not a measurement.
{"series": "Zn adatoms on α-quartz SiO₂(0001), with different endings", "what_changes": "the surface's ending", "about": "These values are gathered from the members' own records, and the series may have further members that aren't given here. A pair of members is compared in the methods that have both. The methods disagree on it if two put it in opposite orders, each by more than any stated margin, and it's otherwise too close to tell if one is within that margin. Signs are counted likewise. A percentage is null where the mean size is within the margin. Agreement between methods doesn't show that they're right.", "quantities": [{"quantity": "barrier for hopping, in the easiest direction, in eV", "methods_and_checks": ["Plane-wave PAW in the DFT code. Sites and paths were searched on a learned potential that was corrected to each member's first method, and were converged in every semilocal one, while any hybrid's values are single points. A barrier for hopping is the highest saddle on the lowest route that was found from the adatom's lowest site to a copy of it, less that site's energy. On flat faces, mostly of metals, r²SCAN+rVV10's barriers have a median error of 26% against 87 measurements, which misses our mark of 20%. Only 9 of them weren't on metals."], "members": [{"member": "bare α-quartz SiO₂(0001), closed by siloxane bridges", "r²SCAN+rVV10": 0.02, "rev-vdW-DF2": 0.015, "PBEsol": 0.003}, {"member": "α-quartz SiO₂(0001) with 9.7 geminal silanols per nm²", "note": "Its own record lists a doubt, and the adatom is only metastable on the surface. The search's lowest site opens no bond of the surface's caps. A separate start, with the atom inside one of the surface's bonds to H, ended with one O–H bond open, 0.86 eV lower in r²SCAN+rVV10. So any barriers are those of a metastable adatom, and the barrier to that reaction wasn't calculated. Any adsorption energy in this series is that of the opened structure.", "r²SCAN+rVV10": 0.066, "rev-vdW-DF2": 0.035, "PBEsol": 0.022}], "agreement": {"margin": 0.02, "all methods": {"on_each_member's_sign": {"agree": 1, "disagree": 0, "too_close_to_tell": 1}, "on_each_pair's_order": {"agree": 0, "disagree": 0, "too_close_to_tell": 1}}, "rev-vdW-DF2 against r²SCAN+rVV10": {"on_each_member's_sign": {"agree": 1, "disagree": 0, "too_close_to_tell": 1}, "on_each_pair's_order": {"agree": 0, "disagree": 0, "too_close_to_tell": 1}, "mean_difference": -0.018, "mean_absolute_difference_as_percent_of_the_mean_size": 41.9, "mean_absolute_difference_in_changes_between_members_as_percent_of_their_mean_size": 56.5}, "PBEsol against r²SCAN+rVV10": {"on_each_member's_sign": {"agree": 1, "disagree": 0, "too_close_to_tell": 1}, "on_each_pair's_order": {"agree": 0, "disagree": 0, "too_close_to_tell": 1}, "mean_difference": -0.0305, "mean_absolute_difference_as_percent_of_the_mean_size": 70.9, "mean_absolute_difference_in_changes_between_members_as_percent_of_their_mean_size": 58.7}}}, {"quantity": "adsorption energy, in eV", "methods_and_checks": ["Plane-wave PAW in the DFT code. Sites and paths were searched on a learned potential that was corrected to each member's first method, and were converged in every semilocal one, while any hybrid's values are single points. An adsorption energy is from the clean slab and the free atom, and is negative where the atom binds. Against 26 measured adsorption energies of metal atoms, nearly all on metals, r²SCAN+rVV10's median error is 26% (0.53 eV; always guessing the measured median gives 15%), and it binds too strongly in 21. That misses our mark of 10%."], "members": [{"member": "bare α-quartz SiO₂(0001), closed by siloxane bridges", "r²SCAN+rVV10": -0.107, "rev-vdW-DF2": -0.1, "PBEsol": -0.02, "HSE06+D3(BJ)": -0.235}, {"member": "α-quartz SiO₂(0001) with 9.7 geminal silanols per nm²", "note": "Its own record lists a doubt, and the adatom is only metastable on the surface. The search's lowest site opens no bond of the surface's caps. A separate start, with the atom inside one of the surface's bonds to H, ended with one O–H bond open, 0.86 eV lower in r²SCAN+rVV10. So any barriers are those of a metastable adatom, and the barrier to that reaction wasn't calculated. Any adsorption energy in this series is that of the opened structure.", "r²SCAN+rVV10": -1.012, "rev-vdW-DF2": -0.518, "PBEsol": -0.705}], "agreement": {"margin": 0.02, "all methods": {"on_each_member's_sign": {"agree": 1, "disagree": 0, "too_close_to_tell": 1}, "on_each_pair's_order": {"agree": 1, "disagree": 0}}, "rev-vdW-DF2 against r²SCAN+rVV10": {"on_each_member's_sign": {"agree": 2, "disagree": 0}, "on_each_pair's_order": {"agree": 1, "disagree": 0}, "mean_difference": 0.251, "mean_absolute_difference_as_percent_of_the_mean_size": 44.8, "mean_absolute_difference_in_changes_between_members_as_percent_of_their_mean_size": 53.8}, "PBEsol against r²SCAN+rVV10": {"on_each_member's_sign": {"agree": 1, "disagree": 0, "too_close_to_tell": 1}, "on_each_pair's_order": {"agree": 1, "disagree": 0}, "mean_difference": 0.197, "mean_absolute_difference_as_percent_of_the_mean_size": 35.2, "mean_absolute_difference_in_changes_between_members_as_percent_of_their_mean_size": 24.3}}}]}